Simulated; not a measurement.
{"formula": "NaYb(CO3)F2", "space_group": "Pnma", "property": "effective masses", "method": {"name": "r²SCAN without spin–orbit coupling or phonons, as the bare bands' conductivity masses, averaged over each edge's carriers at 300 K", "program": "The DFT code and BoltzTraP2 26.3.1"}, "notes": ["A carrier's mass is the harmonic mean over directions.", "The distance to the next band is the least at one k-point, among the states within 0.1 eV of the edge.", "A density-of-states mass is that of one band with both spins which would hold as many carriers.", "Spin–orbit coupling on its heavy atoms can change the masses markedly.", "The moments are held in their order, which a real crystal may have lost at 300 K. Another order, even of nearly the same energy, can halve or double a heavy mass.", "Values are capped at 50 mₑ. A heavier mass is only rough, and the interpolation's noise can make it far too light.", "Coordinates of k are in the reciprocal axes of the conventional cell.", "The remaining notes are on the crystal's structure and ground state.", "r²SCAN binds trivalent Yb too weakly, by about 0.6 eV for each Yb atom beyond its usual error, and divalent YbCl₂ by 0.4, in our tests against measurement. It also puts Yb's filled 4f levels too high, which narrows the gap of a compound of divalent Yb or closes it.", "Beside the open 4f shell of trivalent Ce, Eu or Yb, the gap in r²SCAN usually opens at the 4f levels, and was 4 to 8 times too narrow in our tests on five oxides.", "With spin–orbit coupling a gap in r²SCAN is usually too narrow, so it needn't be nearer the real one than the gap without.", "r²SCAN can choose the wrong magnetic order, or give one to a crystal that really has none."], "caution": "Some of these results are doubtful; see the notes after them.", "values": {"electron_mass_mₑ": 35, "electron_masses_by_direction_mₑ": {"along a": 13, "along b": "over 50", "along c": "over 50"}, "electron_density_of_states_mass_mₑ": 21, "effective_density_of_conduction_states_at_300_K_per_cm3": 2.5e+21, "conduction_bottom_at": "zone-boundary point k = (0.5, 0, 0)", "distance_to_the_next_conduction_band_of_its_spin_eV": 0.0, "distance_to_the_conduction_bottom_of_the_other_spin_eV": "over 5", "hole_mass_mₑ": 14, "hole_masses_by_direction_mₑ": {"along a": 5.5, "along c": "over 50", "along b": "over 50"}, "hole_density_of_states_mass_mₑ": 14, "effective_density_of_valence_states_at_300_K_per_cm3": 1.3e+21, "valence_top_at": "Γ", "distance_to_the_next_valence_band_of_its_spin_eV": 0.0, "distance_to_the_valence_top_of_the_other_spin_eV": 0.14}, "structure": {"cell": {"a": 6.236, "b": 6.88, "c": 9.108}, "sites": [["Na", "4c", 0.1691, 0.25, 0.2176], ["Yb", "4c", 0.0121, 0.25, 0.5757], ["C", "4c", 0.4574, 0.25, 0.5603], ["O", "4c", 0.1586, 0.25, 0.9553], ["O", "4c", 0.3325, 0.25, 0.4481], ["O", "4c", 0.3649, 0.25, 0.6877], ["F", "8d", 0.0441, 0.5593, 0.6307]], "relaxed_in": "r²SCAN", "starting_structure": "a measured one from the Crystallography Open Database"}, "ground_state": {"method": "r²SCAN", "program": "dft", "energy_above_hull_meV_per_atom": 0, "magnetic_order": "ferromagnetic", "kind_of_order_is_decided_in_this_method": false}, "notes_on_the_results": {"notes": ["Electrons, whose edge lies at the zone-boundary point k = (0.5, 0, 0): 12.8 mₑ along a, 140 along b and 2100 along c, with a harmonic mean of 34.9. Their density-of-states mass, that of one band with both spins which would hold as many carriers as all their valleys do, is 21.2 mₑ. Two bands of one spin meet at the edge, to within 5 meV. The other spin's edge lies about 5.20 eV higher.", "Holes, whose edge lies at Γ: 5.45 mₑ along a, 54 along c and 110 along b, with a harmonic mean of 14.2. Their density-of-states mass, that of one band with both spins which would hold as many carriers as all their valleys do, is 13.9 mₑ. At the edge's own wavevector, the next band of its spin lies 0.05 eV lower. Among the states within 0.1 eV of the edge, that vertical distance falls to zero. The other spin's edge lies about 0.14 eV lower.", "HSE06 puts the conduction bottom near k = (0, 0.33, 0), so the electrons' masses may differ from these.", "HSE06 puts the valence top near k = (0, 0.33, 0), so the holes' masses may differ from these.", "The gap of these bands, 0.97 eV, is well under HSE06's, 4.22, so their edges may be other states than the real ones, or have other shapes.", "The remaining notes are on the crystal's structure and ground state.", "The magnetic order is undecided, since the lowest states are too close to rank with confidence.", "The ground state's band edges weren't searched for again with spin–orbit coupling, so its gap with that may be too wide."], "on_the_method": {"known_error": "We have no test on magnets or on bands as narrow as its electrons' and holes', whose masses depend strongly on the functional, and whose real carriers often hop as small polarons."}}, "run_times": {"this_property": ["r²SCAN single point with band energies, 8 runs (32 atoms, 96 k-points, spin-polarised): from 23 s (bands at 33 k-points) to 90 s (bands at 212 k-points) on 16 vCPUs (AMD EPYC), summing to 7.9 min.", "BoltzTraP2, band interpolation and Boltzmann transport (32 atoms, 22 bands, 241 irreducible k-points): 9 s on 4 vCPUs (AMD EPYC).", "Together these used 2.1 vCPU-hours."]}}